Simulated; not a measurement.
{"formula": "TlYZnS3", "space_group": "Cmcm", "property": "electric field gradients and quadrupole couplings", "method": {"name": "r²SCAN", "program": "dft", "known_error": "In our tests on 74 crystals, 83 quadrupole couplings of various elements lay typically 10% from the measured ones, and within 25% four times in five, though small ones can be far off."}, "notes": ["The gradients are for atoms at rest. Vzz is the tensor's principal value of largest size. A coupling is the size of eQVzz/h, for the isotope's tabulated quadrupole moment Q (Stone, IAEA, INDC(NDS)-0833, 2021). A site's number counts its element's sites in the structure's order.", "Spin–orbit coupling is left out, which can move the gradients at and beside Tl. In our tests it moved some heavy elements' by next to nothing, and Bi's in Bi₂Se₃ by over half.", "We haven't compared a gradient at Tl with measurement, so the known error doesn't cover it.", "The remaining notes are on the crystal's structure and ground state.", "The gap in r²SCAN is typically 20 to 30% too narrow, by our tests.", "With spin–orbit coupling a gap in r²SCAN is usually too narrow, so it needn't be nearer the real one than the gap without."], "structure": {"cell": {"a": 3.965, "b": 14.213, "c": 10.562}, "sites": [["Tl", "4c", 0, 0.2535, 0.25], ["Y", "4a", 0, 0, 0], ["Zn", "4c", 0, 0.5385, 0.25], ["S", "4c", 0, 0.9406, 0.25], ["S", "8f", 0, 0.3762, 0.5649]], "relaxed_in": "r²SCAN", "starting_structure": "a calculated one from the Open Quantum Materials Database"}, "values": {"sites": {"Tl": {"Vzz_1e21_V_per_m2": 2.87, "asymmetry": 0.34}, "Y": {"Vzz_1e21_V_per_m2": 4.31, "asymmetry": 0.32}, "Zn": {"Vzz_1e21_V_per_m2": -4.29, "asymmetry": 0.1, "Vzz_axis": "along c", "isotope": "67Zn", "quadrupole_coupling_size_MHz": 12.6, "highest_NQR_line_MHz": 3.78}, "S1": {"Vzz_1e21_V_per_m2": 5.31, "asymmetry": 0.76, "isotope": "33S", "quadrupole_coupling_size_MHz": 8.92, "highest_NQR_line_MHz": 4.86}, "S2": {"Vzz_1e21_V_per_m2": 6.21, "asymmetry": 0.19, "isotope": "33S", "quadrupole_coupling_size_MHz": 10.4, "highest_NQR_line_MHz": 5.24}}}, "ground_state": {"method": "r²SCAN", "program": "dft", "energy_above_hull_meV_per_atom": 47, "magnetic_order": "none"}, "run_times": {"this_property": ["r²SCAN single point with electric field gradients (12 atoms, 144 k-points): 21 s on 4 vCPUs (Intel Xeon)."]}}